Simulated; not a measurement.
{"formula": "Mg2Pt3Sb", "space_group": "R-3m", "property": "Mössbauer parameters", "of": {"nucleus": "121Sb"}, "method": {"name": "r²SCAN", "program": "dft", "known_error": "In our tests its isomer shifts missed 16 measured ones by 0.5 mm/s on average, and its quadrupole couplings missed 83 measured ones of various elements, three of them Sb's, by 10% in the median."}, "notes": ["The parameters are for atoms at rest. Velocities are for the γ ray of 37.13 keV. The coupling is eQVzz, for the ground level's tabulated quadrupole moment Q of −543 mb (Stone, IAEA, INDC(NDS)-0833, 2021).", "The isomer shift is against InSb, from the density at the nucleus by a straight line that is fitted to the measured shifts of 16 sites. In our tests that line put InSb itself at +0.47 mm/s, and not at zero. How well it ranks similar crystals hasn't been tested.", "Spin–orbit coupling is left out, which can move the gradients at and beside Pt and Sb. In our tests it moved some heavy elements' by next to nothing, and Bi's in Bi₂Se₃ by over half."], "structure": {"cell": {"a": 5.516, "c": 12.39}, "sites": [["Mg", "6c", 0, 0, 0.3749], ["Pt", "9d", 0.5, 0, 0.5], ["Sb", "3a", 0, 0, 0]], "relaxed_in": "r²SCAN", "starting_structure": "a guess, made by putting other elements into a structure that a learned potential had relaxed, and scaling its cell"}, "values": {"sites": {"Sb": {"isomer_shift_mm_per_s": 2.73, "quadrupole_coupling_mm_per_s": 2.32, "Vzz_1e21_V_per_m2": -5.29, "asymmetry": 0, "Vzz_axis": "along c"}}}, "ground_state": {"method": "r²SCAN", "program": "dft", "energy_above_hull_meV_per_atom": 180, "magnetic_order": "none"}, "notes_on_the_results": {"notes": ["By Löwdin's projections, Sb's valence shell holds 1.61 s and 3.71 p electrons, of which the p orbital along the axis of Vzz holds 1.16 electrons, and the two across it 1.27 each on average. These counts move charge from anions to cations, so they compare only between sites with like neighbours, and to about 0.03 electron. In our tests an imbalance of under 0.2 electron followed the gradient poorly. In a few test crystals an s electron was worth about −19 mm/s of shift, and a p electron +1."]}, "run_times": {"this_property": ["r²SCAN single point with electric field gradients (6 atoms, 16×16×16 k-mesh): 14 s on 16 vCPUs (AMD EPYC).", "r²SCAN single point with electric field gradients (6 atoms, 12×12×12 k-mesh): 19 s on 4 vCPUs (AMD EPYC).", "r²SCAN single point (6 atoms, 1,024 k-points): 17 s on 4 vCPUs (AMD EPYC).", "Together these used 6.1 vCPU-minutes."]}}